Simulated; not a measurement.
{"formula": "CsNpTeSe", "space_group": "R3m", "property": "effective masses", "method": {"name": "r²SCAN+rVV10 without spin–orbit coupling or phonons, as the bare bands' conductivity masses, averaged over each edge's carriers at 300 K", "program": "The DFT code and BoltzTraP2 26.3.1", "known_error": "We have no test on magnets or on f bands, whose masses depend strongly on the functional."}, "notes": ["A carrier's mass is the harmonic mean over directions.", "The distance to the next band is the least at one k-point, among the states within 0.1 eV of the edge.", "The masses are averaged over magnetic domains.", "The moments are held in their order, which a real crystal may have lost at 300 K. Another order, even of nearly the same energy, can halve or double a heavy mass.", "Values are capped at 50 mₑ. A heavier mass is only rough, and the interpolation's noise can make it far too light.", "The magnetic cell is 4 times as large as the crystal's primitive cell. That folds the bands, so the next band can be the same one, brought from another wavevector.", "In reality an actinide's 5f bands are much changed by spin–orbit coupling and by correlation, which are left out, so the figures for any edge that is made of them are only a rough guide.", "The remaining notes are on the crystal's structure and ground state.", "A partly filled 5f shell has several states in r²SCAN, and a calculation can end in one that is up to 0.1 eV per atom above the lowest, with another gap and another ranking of the magnetic orders.", "The ground state's moments on neptunium are the spins alone, without the orbital moments that spin–orbit coupling brings. The real moments on neptunium, and their order, may be quite different, or they may vanish.", "r²SCAN puts the filled 5f levels of neptunium too high and the empty ones too low, so the real gap may be much wider than r²SCAN's.", "With spin–orbit coupling a gap in r²SCAN+rVV10 is usually too narrow, so it needn't be nearer the real one than the gap without.", "r²SCAN+rVV10 can choose the wrong magnetic order, or give one to a crystal that really has none."], "caution": "Some of these results are doubtful; see the notes after them.", "values": {"electron_mass_mₑ": 0.58, "electron_masses_by_direction_mₑ": {"in the ab plane": 0.45, "along c": 1.4}, "electron_density_of_states_mass_mₑ": 0.99, "effective_density_of_conduction_states_at_300_K_per_cm3": 2.5e+19, "distance_to_the_next_conduction_band_of_its_spin_eV": 0.16, "hole_mass_mₑ": 1.0, "hole_masses_by_direction_mₑ": {"in the ab plane": 0.67, "along c": "over 50"}, "hole_density_of_states_mass_mₑ": 3.3, "effective_density_of_valence_states_at_300_K_per_cm3": 1.5e+20, "distance_to_the_next_valence_band_of_its_spin_eV": 0.11}, "structure": {"cell": {"a": 4.458, "c": 26.112}, "sites": [["Cs", "3a", 0, 0, 0], ["Np", "3a", 0, 0, 0.1596], ["Te", "3a", 0, 0, 0.5633], ["Se", "3a", 0, 0, 0.7684]], "relaxed_in": "r²SCAN+rVV10", "starting_structure": "a calculated one from the Alexandria database"}, "ground_state": {"method": "r²SCAN+rVV10", "program": "dft", "energy_above_hull_meV_per_atom": 7, "magnetic_order": "antiferromagnetic"}, "notes_on_the_results": {"notes": ["Holes: 0.67 mₑ in the ab plane and 1100 along c, with a harmonic mean of 1.00. Their density-of-states mass, with all bands and valleys, is 3.32 mₑ. At the edge's own wavevector, the next band of its spin lies 0.13 eV lower. Among the states within 0.1 eV of the edge, that vertical distance falls to about 0.11 eV.", "The gap of these bands, 0.94 eV, is well under HSE06's, 1.81, so their edges may be other states than the real ones, or have other shapes."]}, "run_times": {"this_property": ["r²SCAN+rVV10 single point with band energies, 7 runs (16 atoms, 80 k-points, spin-polarised): from 9.3 min (bands at 1 k-point) to 24 min (bands at 252 k-points) on 16 vCPUs (Intel Xeon), summing to 2.0 h.", "BoltzTraP2, band interpolation and Boltzmann transport (16 atoms, 20 bands, 696 irreducible k-points): 27 s on 4 vCPUs (AMD EPYC).", "Together these used 33 vCPU-hours."]}}